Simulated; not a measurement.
{"formula": "GaOF", "space_group": "Pmmn", "property": "one free layer's structure and bands, and the energy to peel it off the crystal", "method": {"name": "r²SCAN+rVV10, with HSE06 for the gap that is marked so", "program": "dft", "known_error": "In our tests its exfoliation energies lay within the wide scatter of measurements for three crystals and 35% under the one measurement for a fourth, the gaps of 11 monolayers were on average a fifth narrower than tunnelling spectra give on a substrate (which itself narrows them), and the ionisation energies of three dichalcogenides were within 0.15 eV of the usual values on a substrate, so that with the narrow gaps their affinities came out 0.4 to 0.6 eV too large, while wide-gap BN's ionisation energy was 1.5 eV too small. Those tests were all without HSE06."}, "notes": ["The layer's values leave out spin–orbit coupling.", "The shortest contact between the crystal's layers is F–F.", "The layer was relaxed with about 14 Å of vacuum between its images, keeping its symmetry, and wasn't tested for distortions or unstable vibrations. Its cell is converged to about 0.3% by its stress, with any steps made between relaxations in fixed cells.", "The space group and the ground state are the bulk crystal's, as are the sizes of the errors in the later notes, though their warnings about the method hold for the layer too.", "The remaining notes are on the crystal's structure and ground state.", "The gap in r²SCAN+rVV10 is typically 20 to 30% too narrow, by our tests."], "caution": "Some of these results are doubtful; see the notes after them.", "values": {"exfoliation_energy_meV_per_Å2": 24.9, "exfoliation_energy_meV_per_atom": 47, "layer_band_gap_eV": 4.41, "layer_gap_is_direct": true, "layer_valence_top_at": "Γ", "layer_conduction_bottom_at": "Γ", "layer_band_gap_hse06_eV": 5.52, "layer_ionisation_energy_eV": 8.52, "layer_electron_affinity_eV": 4.11, "layer_magnetic_order": "none", "layer_thickness_between_outermost_nuclei_Å": 4.21, "layer_strain_when_freed_percent": {"least": -0.7, "greatest": 0.3}, "layer_spacing_in_the_crystal_Å": 5.65, "shortest_contact_between_layers_Å": 2.81}, "structure": {"free_layer": {"layer_group_in_its_standard_setting": "pmmn", "cell": {"a": 2.969, "b": 3.777, "gamma": 90.0}, "columns": ["element", "x", "y", "height_Å"], "atoms": [["Ga", 0.75, 0.75, -0.889], ["Ga", 0.25, 0.25, 0.889], ["O", 0.75, 0.25, -0.502], ["O", 0.25, 0.75, 0.502], ["F", 0.25, 0.75, -2.107], ["F", 0.75, 0.25, 2.107]], "relaxed_in": "r²SCAN+rVV10"}, "bulk_crystal": {"origin_choice": 2, "cell": {"a": 2.99, "b": 3.767, "c": 5.652}, "sites": [["Ga", "2a", 0.25, 0.25, 0.1579], ["O", "2b", 0.25, 0.75, 0.0873], ["F", "2b", 0.25, 0.75, 0.6277]], "relaxed_in": "r²SCAN+rVV10", "starting_structure": "a guess, made by putting other elements into a known structure and scaling its cell"}}, "ground_state": {"method": "r²SCAN+rVV10", "program": "dft", "energy_above_hull_meV_per_atom": 64, "magnetic_order": "none"}, "notes_on_the_results": {"notes": ["Where the edges lie is less sure than the gap, since other valleys may come close.", "In HSE06, by the DFT code, at the same positions and without spin–orbit coupling, the layer's gap is 5.52 eV, direct or nearly so. The crystal's gap in HSE06 is 5.08 eV.", "The remaining notes are on the crystal's structure and ground state.", "The crystal's relaxation moved far from the starting structure.", "Another structure of this formula, one from OQMD in space group P4_12_12, lies 48 meV per atom below the crystal."]}, "run_times": {"this_property": ["r²SCAN+rVV10 single point, 5 runs (6 atoms): from 6 s (240 k-points) to 9 s (48 k-points, cell with vacuum) on 4 vCPUs (Intel Xeon), summing to 37 s.", "r²SCAN+rVV10 relaxation in a fixed cell, 4 runs (6 atoms, 48 k-points, cell with vacuum): from 8 s (6 steps) to 10 s (4 steps) on 4 vCPUs (Intel Xeon), summing to 35 s.", "r²SCAN+rVV10 single point with band energies, 2 runs (6 atoms, 48 k-points, cell with vacuum): 10 s (bands at 8 k-points) and 24 s (bands at 84 k-points) on 4 vCPUs (Intel Xeon).", "HSE06 single point with band energies, 2 runs (6 atoms): 9 s (108 k-points, bands at 1 k-point) and 11 s (35 k-points, bands at 2 k-points, cell with vacuum) on 16 vCPUs.", "Together these used 12 vCPU-minutes."]}}